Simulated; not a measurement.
{"formula": "C14H10F2N2O2", "space_group": "P2_1/c", "property": "refractive index and optical absorption", "method": {"name": "r²SCAN+rVV10 by independent particles, moved to HSE06's gap, without excitons, local fields, phonons or spin–orbit coupling", "program": "dft", "known_error": "In our tests on three crystals of molecules or rare-gas atoms the refractive index was 6 to 9% too high, partly because their relaxed cells are denser than the measured ones."}, "notes": ["Local fields, which are strong in a molecule or a molecular ion, would lower the index most along its bonds, and can halve the birefringence, though they hardly changed a carbonate's.", "The onsets rest on HSE06's gap, which is too narrow in such crystals, and leave out excitons, which lower a real edge and so take back much of that error, or reverse it. In our two tests, that gap lay 0.3 and 0.4 eV above the measured edge of absorption.", "Coordinates of k are in the reciprocal axes of the conventional cell.", "The remaining notes are on the crystal's structure and ground state.", "In a crystal of molecules, the gap in r²SCAN+rVV10 was typically 35 to 45% narrower than by G₀W₀ in our tests."], "values": {"refractive_index_at_long_wavelengths": 1.81, "electronic_permittivity": 3.29, "refractive_index_at_589_nm": 1.88, "refractive_index_at_589_nm_by_polarisation": {"at 38° from c": 1.64, "at 41° from a": 1.96, "along b": 2.01}, "birefringence_at_long_wavelengths": 0.32, "birefringence_at_589_nm": 0.368, "abbe_number": 16, "onset_of_direct_absorption_at_1_per_μm_eV": 3.78, "onset_above_band_gap_eV": 0.0, "onset_of_direct_absorption_at_10_per_μm_eV": 3.9, "direct_absorption_at_589_nm_per_μm": 0, "efficiency_of_an_ideal_solar_cell_0.5_μm_thick_by_direct_absorption_percent": 0.3}, "structure": {"cell": {"a": 4.739, "b": 6.78, "c": 17.661, "beta": 92.9}, "sites": [["C", "4e", 0.0336, 0.1305, 0.4039], ["C", "4e", 0.1012, 0.704, 0.8594], ["C", "4e", 0.1242, 0.1815, 0.6934], ["C", "4e", 0.1392, 0.2117, 0.9561], ["C", "4e", 0.1792, 0.5492, 0.9072], ["C", "4e", 0.1893, 0.6481, 0.1503], ["C", "4e", 0.2697, 0.4961, 0.1988], ["H", "4e", 0.1848, 0.1986, 0.2314], ["H", "4e", 0.2179, 0.6586, 0.3632], ["H", "4e", 0.2603, 0.5838, 0.5332], ["H", "4e", 0.3555, 0.5652, 0.9481], ["H", "4e", 0.4428, 0.5177, 0.2402], ["O", "4e", 0.3871, 0.2085, 0.9817], ["N", "4e", 0.0457, 0.571, 0.5254], ["F", "4e", 0.3282, 0.6786, 0.6588]], "relaxed_in": "r²SCAN+rVV10", "starting_structure": "a measured one from the Crystallography Open Database"}, "ground_state": {"method": "r²SCAN+rVV10", "program": "dft", "energy_above_hull_meV_per_atom": 300, "magnetic_order": "none"}, "notes_on_the_results": {"notes": ["Every transition is moved up by 0.86 eV, which makes the least direct gap 3.78 eV, as in HSE06. That is also its band gap.", "The transition across r²SCAN+rVV10's least direct gap, at the zone-boundary point k = (0.5, 0, 0), is allowed: its Kane energy 2|p|²/m is 1.46 eV, as a mean over polarisations. That is summed over the 2 transitions within about 0.03 eV of the lowest.", "Some polarisation reaches 1 per μm at 3.78 eV, and at 4.28 eV all of them do, a spread of 0.50 eV. The first polarisation lies along b and the last at 33° from a, 90° apart.", "Up to 11 eV, the mean ε₂, smoothed by 0.1 eV, has peaks of 3.0 at 4.2 eV, 3.8 at 5.5 eV, 5.2 at 6.2 eV and 1.2 at 9.7 eV.", "The remaining notes are on the crystal's structure and ground state.", "Its volume ends 7% smaller than in the measured structure from which it began. The calculation leaves out thermal and zero-point expansion."]}, "run_times": {"this_property": ["HSE06 single point with band energies (60 atoms, 18 k-points, bands at 6 k-points): 48 s on 32 vCPUs (Intel Xeon).", "r²SCAN+rVV10 single point with independent-particle optics (60 atoms, 36 k-points, 243 bands, k·p interpolation between the k-points): 64 s on 16 vCPUs (Intel Xeon).", "r²SCAN+rVV10 single point with independent-particle optics (60 atoms, 36 k-points, 1 k-point for the optics, 83 empty bands): 32 s on 16 vCPUs (Intel Xeon).", "Together these used 51 vCPU-minutes."]}}